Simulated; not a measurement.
{"series": "GaSe-type GaInTe₂ (Te–Ga–In–Te from the bottom) on one layer, parallel, on a common lattice", "what_changes": "the lower layer", "about": "These values are gathered from the members' own records, and the series may have further members that aren't given here. A pair of members is compared in the methods that have both. The methods disagree on it if two put it in opposite orders, each by more than any stated margin, and it's otherwise too close to tell if one is within that margin. Signs are counted likewise. A percentage is null where the mean size is within the margin. Agreement between methods doesn't show that they're right.", "quantities": [{"quantity": "the size of the change in the potential's step between the two hollow stackings, in mV", "methods_and_checks": ["Plane-wave PAW DFT in VASP, for free-standing layers with static nuclei, each in its method's own structure. Any values in HSE06 or the RPA are instead single points on the r²SCAN+rVV10 structures. Each layer's type of structure is assumed, and it may never have been made in that form. r²SCAN+rVV10's steps are 10% off measured ones in bilayers and 20% in thicker stacks, for BN and dichalcogenides. It puts MoS₂'s above those of WS₂, MoSe₂ and WSe₂, where the one study of all four puts it lowest. Barriers, binding energies and gaps weren't checked against measurements, and the one wall's width that was is 51% too large. "], "members": [{"member": "GaSe-type GaInTe₂ (Te–Ga–In–Te from the bottom)", "r²SCAN+rVV10": 74.0, "LDA": 114.4, "HSE06-D3(BJ)": 70.8}, {"member": "GaSe-type GaInTe₂ (Te–In–Ga–Te from the bottom)", "r²SCAN+rVV10": 96.5, "LDA": 143.5, "HSE06-D3(BJ)": 87.7}], "agreement": {"margin": 1.0, "all methods": {"on_each_member's_sign": {"agree": 2, "disagree": 0}, "on_each_pair's_order": {"agree": 1, "disagree": 0}}, "LDA against r²SCAN+rVV10": {"on_each_member's_sign": {"agree": 2, "disagree": 0}, "on_each_pair's_order": {"agree": 1, "disagree": 0}, "mean_difference": 43.7, "mean_absolute_difference_as_percent_of_the_mean_size": 51.3, "mean_absolute_difference_in_changes_between_members_as_percent_of_their_mean_size": 29.3}, "HSE06-D3(BJ) against r²SCAN+rVV10": {"on_each_member's_sign": {"agree": 2, "disagree": 0}, "on_each_pair's_order": {"agree": 1, "disagree": 0}, "mean_difference": -6.0, "mean_absolute_difference_as_percent_of_the_mean_size": 7.0, "mean_absolute_difference_in_changes_between_members_as_percent_of_their_mean_size": 24.9}}}, {"quantity": "the barrier to sliding out of the lower hollow, in meV per cell"}, {"quantity": "the binding energy, in meV/Å²"}, {"quantity": "the spacing in the lower hollow, in Å", "methods_and_checks": ["Plane-wave PAW DFT in VASP, for free-standing layers with static nuclei, each in its method's own structure. Any values in HSE06 or the RPA are instead single points on the r²SCAN+rVV10 structures. Each layer's type of structure is assumed, and it may never have been made in that form. r²SCAN+rVV10's steps are 10% off measured ones in bilayers and 20% in thicker stacks, for BN and dichalcogenides. It puts MoS₂'s above those of WS₂, MoSe₂ and WSe₂, where the one study of all four puts it lowest. Barriers, binding energies and gaps weren't checked against measurements, and the one wall's width that was is 51% too large. "], "members": [{"member": "GaSe-type GaInTe₂ (Te–Ga–In–Te from the bottom)", "r²SCAN+rVV10": 3.439, "LDA": 3.144}, {"member": "GaSe-type GaInTe₂ (Te–In–Ga–Te from the bottom)", "r²SCAN+rVV10": 3.479, "LDA": 3.188}], "agreement": {"margin": 0.005, "all methods": {"on_each_member's_sign": {"agree": 2, "disagree": 0}, "on_each_pair's_order": {"agree": 1, "disagree": 0}}, "LDA against r²SCAN+rVV10": {"on_each_member's_sign": {"agree": 2, "disagree": 0}, "on_each_pair's_order": {"agree": 1, "disagree": 0}, "mean_difference": -0.293, "mean_absolute_difference_as_percent_of_the_mean_size": 8.5, "mean_absolute_difference_in_changes_between_members_as_percent_of_their_mean_size": 10.0}}}, {"quantity": "the gap in the hollow that is lower in r²SCAN+rVV10, in eV", "methods_and_checks": ["Plane-wave PAW DFT in VASP, for free-standing layers with static nuclei, each in its method's own structure. Any values in HSE06 or the RPA are instead single points on the r²SCAN+rVV10 structures. Each layer's type of structure is assumed, and it may never have been made in that form. r²SCAN+rVV10's steps are 10% off measured ones in bilayers and 20% in thicker stacks, for BN and dichalcogenides. It puts MoS₂'s above those of WS₂, MoSe₂ and WSe₂, where the one study of all four puts it lowest. Barriers, binding energies and gaps weren't checked against measurements, and the one wall's width that was is 51% too large. "], "members": [{"member": "GaSe-type GaInTe₂ (Te–Ga–In–Te from the bottom)", "r²SCAN+rVV10": 1.214, "LDA": 0.811, "HSE06": 1.563}, {"member": "GaSe-type GaInTe₂ (Te–In–Ga–Te from the bottom)", "r²SCAN+rVV10": 1.156, "LDA": 0.751, "HSE06": 1.526}], "agreement": {"margin": 0.02, "all methods": {"on_each_member's_sign": {"agree": 2, "disagree": 0}, "on_each_pair's_order": {"agree": 0, "disagree": 0, "too_close_to_tell": 1}}, "LDA against r²SCAN+rVV10": {"on_each_member's_sign": {"agree": 2, "disagree": 0}, "on_each_pair's_order": {"agree": 1, "disagree": 0}, "mean_difference": -0.404, "mean_absolute_difference_as_percent_of_the_mean_size": 34.1, "mean_absolute_difference_in_changes_between_members_as_percent_of_their_mean_size": 3.4}, "HSE06 against r²SCAN+rVV10": {"on_each_member's_sign": {"agree": 2, "disagree": 0}, "on_each_pair's_order": {"agree": 1, "disagree": 0}, "mean_difference": 0.36, "mean_absolute_difference_as_percent_of_the_mean_size": 30.3, "mean_absolute_difference_in_changes_between_members_as_percent_of_their_mean_size": 36.2}}}]}